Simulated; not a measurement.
{"formula": "W4Mo5", "space_group": "I4/mmm", "property": "surface energy and work function", "of": {"face": "(3 1 0)", "termination": "W2Mo, with 3 Mo at 1.00 Å beneath it as cut"}, "method": {"name": "r²SCAN on a slab", "program": "dft", "known_error": "In our r²SCAN tests, work functions were 0.2 eV too low on average and up to 0.7 (37 faces of 16 crystals), and five elements' mean surface energies within 21% of measurement; compounds' are untested."}, "notes": ["The surface stress is rough: in our test on one face of a metal, it went from 0.8 to 1.9 N/m with the mesh and the thickness.", "The slab is bare and stoichiometric. A learned potential (PET-OMat) chose its cut and starting positions, from which r²SCAN relaxed it. A reconstruction may have been missed, and no other thickness was tried.", "The values leave out spin–orbit coupling."], "values": {"surface_energy_J_per_m2": 3.7, "work_function_eV": 3.96, "tensile_surface_stress_averaged_over_directions_N_per_m": 3.0, "outer_atoms_move_out_from_slab_middle_A": {"W": -0.22, "Mo": -0.2}}, "structure": {"cell": {"a": 9.476, "c": 3.157}, "sites": [["W", "8h", 0.3333, 0.3333, 0], ["Mo", "2a", 0, 0, 0], ["Mo", "8i", 0.3333, 0, 0]], "relaxed_in": "r²SCAN", "starting_structure": "a calculated one from the Alexandria database", "slab": {"atoms": 36, "thickness_A": 12.0, "surface_cell": {"a": 3.16, "b": 15.07, "gamma": 84.0}}}, "ground_state": {"method": "r²SCAN", "program": "dft", "energy_above_hull_meV_per_atom": 10, "magnetic_order": "none"}, "notes_on_the_results": {"notes": ["The cut breaks 33.8 W–Mo (2.73 to 3.16 Å), 16.9 Mo–Mo (2.73 to 3.16 Å) and 12.7 W–W (2.73 to 3.16 Å) bonds per nm², for the two new faces together."]}, "run_times": {"this_property": ["The learned potential PET-OMat, first guess at the structure, which DFT may not use (9 atoms): 7 s on 4 vCPUs (AMD EPYC).", "The learned potential PET-OMat, screening and relaxations of candidate slabs, 3 runs (at most 112 atoms): from 69 s (1 face) to 2.9 min (11 faces) on 16 vCPUs (AMD EPYC), summing to 5.2 min.", "r²SCAN relaxation in a fixed cell (18 atoms, 72 k-points, cell with vacuum, 6 steps): 2.3 min on 4 vCPUs (Intel Xeon Platinum 8259CL).", "r²SCAN single point, 3 runs: from 66 s (9 atoms, 1,440 k-points) to 91 s (18 atoms, 144 k-points, cell with vacuum) on 4 vCPUs (Intel Xeon 6975P-C), summing to 4.0 min.", "r²SCAN relaxation in a fixed cell, 3 runs (cell with vacuum): from 77 s (27 atoms, 48 k-points, 7 steps) to 2.2 min (54 atoms, 24 k-points, 6 steps) on 16 vCPUs (Intel Xeon), summing to 5.5 min.", "r²SCAN single point, 4 runs: from 45 s (27 atoms, 108 k-points, cell with vacuum) to 2.8 min (36 atoms, 72 k-points, cell with vacuum) on 16 vCPUs, summing to 6.9 min.", "r²SCAN single point (9 atoms, 1,512 k-points): 71 s on 4 vCPUs (AMD EPYC).", "Together these used 5.2 vCPU-hours.", "These runs were for 4 cuts of its faces together."]}}